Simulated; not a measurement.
{"formula": "PbYbF6", "space_group": "C2/m", "property": "effective masses", "method": {"name": "r²SCAN without spin–orbit coupling or phonons, as the bare bands' conductivity masses, averaged over each edge's carriers at 300 K", "program": "The DFT code and BoltzTraP2 26.3.1"}, "notes": ["A carrier's mass is the harmonic mean over directions.", "The distance to the next band is the least at one k-point, among the states within 0.1 eV of the edge.", "A density-of-states mass is that of one band with both spins which would hold as many carriers.", "Spin–orbit coupling on its heavy atoms can change the masses markedly.", "The moments are held in their order, which a real crystal may have lost at 300 K. Another order, even of nearly the same energy, can halve or double a heavy mass.", "Coordinates of k are in the reciprocal axes of the conventional cell.", "The remaining notes are on the crystal's structure and ground state.", "r²SCAN binds trivalent Yb too weakly, by about 0.6 eV for each Yb atom beyond its usual error, and divalent YbCl₂ by 0.4, in our tests against measurement. It also puts Yb's filled 4f levels too high, which narrows the gap of a compound of divalent Yb or closes it.", "Beside the open 4f shell of trivalent Ce, Eu or Yb, the gap in r²SCAN usually opens at the 4f levels, and was 4 to 8 times too narrow in our tests on five oxides.", "With spin–orbit coupling a gap in r²SCAN is usually too narrow, so it needn't be nearer the real one than the gap without.", "r²SCAN can choose the wrong magnetic order, or give one to a crystal that really has none."], "caution": "Some of these results are doubtful; see the notes after them.", "values": {"electron_mass_mₑ": 7.9, "electron_masses_by_direction_mₑ": {"along b": 5.5, "at 6° from a": 6.8, "at 6° from the normal to the ab plane": 20}, "electron_density_of_states_mass_mₑ": 3.7, "effective_density_of_conduction_states_at_300_K_per_cm3": 1.8e+20, "conduction_bottom_at": "zone-boundary point k = (0, 0, 0.5)", "distance_to_the_next_conduction_band_of_its_spin_eV": 0.05, "distance_to_the_conduction_bottom_of_the_other_spin_eV": 0.59, "hole_mass_mₑ": 7.4, "hole_masses_by_direction_mₑ": {"along b": 3.7, "at 13° from the normal to the ab plane": 13, "at 13° from a": 16}, "hole_density_of_states_mass_mₑ": 6.9, "effective_density_of_valence_states_at_300_K_per_cm3": 4.5e+20, "valence_top_at": "near k = (0.14, 0.54, 0.15)", "distance_to_the_next_valence_band_of_its_spin_eV": 0.15, "distance_to_the_valence_top_of_the_other_spin_eV": 0.2}, "structure": {"cell": {"a": 10.18, "b": 6.125, "c": 10.651, "beta": 109.58}, "sites": [["Pb", "2a", 0, 0, 0], ["Pb", "2d", 0, 0.5, 0.5], ["Yb", "4i", 0.2449, 0, 0.7543], ["F", "4i", 0.1691, 0, 0.9323], ["F", "4i", 0.3125, 0, 0.5935], ["F", "8j", 0.0989, 0.247, 0.132], ["F", "8j", 0.1037, 0.2473, 0.683]], "relaxed_in": "r²SCAN", "starting_structure": "a calculated one from the Open Quantum Materials Database"}, "ground_state": {"method": "r²SCAN", "program": "dft", "energy_above_hull_meV_per_atom": 128, "magnetic_order": "ferromagnetic", "kind_of_order_is_decided_in_this_method": false}, "notes_on_the_results": {"notes": ["HSE06 puts the valence top at zone-boundary point k = (0, 0, 0.5), so the holes' masses may differ from these.", "The gap of these bands, 0.81 eV, is well under HSE06's, 2.37, so their edges may be other states than the real ones, or have other shapes.", "The remaining notes are on the crystal's structure and ground state.", "The crystal's relaxation began in space group Fm-3m with 8 atoms in the primitive cell, and didn't keep that symmetry.", "The magnetic order is undecided, since the lowest states are too close to rank with confidence.", "The gap depends on the order: in r²SCAN and on the same k-points, another state, with opposed spins and no net moment, has a gap that is 0.13 eV wider."], "on_the_method": {"known_error": "We have no test on magnets or on bands as narrow as its electrons' and holes', whose masses depend strongly on the functional, and whose real carriers often hop as small polarons."}}, "run_times": {"this_property": ["r²SCAN single point with band energies, 5 runs (16 atoms, 135 k-points, spin-polarised): from 23 s (bands at 1 k-point) to 93 s (bands at 320 k-points) on 16 vCPUs (Intel Xeon), summing to 5.1 min.", "BoltzTraP2, band interpolation and Boltzmann transport (16 atoms, 10 bands, 285 irreducible k-points): 4 s on 4 vCPUs (Intel Xeon).", "Together these used 81 vCPU-minutes."]}}